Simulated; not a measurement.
{"formula": "TbCuPb", "space_group": "P6_3mc", "property": "electric field gradients and quadrupole couplings", "method": {"name": "r²SCAN", "program": "our DFT code", "known_error": "In our tests on 74 crystals, 83 quadrupole couplings of various elements lay typically 10% from the measured ones, and within 25% four times in five, though small ones can be far off."}, "notes": ["The gradients are for atoms at rest. Vzz is the tensor's principal value of largest size. A coupling is the size of eQVzz/h, for the isotope's tabulated quadrupole moment Q (Stone, IAEA, INDC(NDS)-0833, 2021).", "Spin–orbit coupling is left out, which can move the gradients at and beside Pb. In our tests it moved some heavy elements' by next to nothing, and Bi's in Bi₂Se₃ by over half.", "We haven't compared a gradient at Pb with measurement, so the known error doesn't cover it.", "In our tests on five metals of lanthanides with 4f in the core, each relaxed in both codes, our DFT code's and VASP's gradients at atoms other than the lanthanide and Pt differed by up to a quarter, and small ones and their asymmetries by more.", "Any hyperfine field from the 4f moments of Tb is left out.", "The remaining notes are on the crystal's structure and ground state.", "A real form can lie above another if it is made at high pressure or temperature. DFT can also misrank two forms, as r²SCAN puts rutile above anatase, and hcp Co above bcc.", "Tb is calculated as trivalent, with its 4f electrons held in the core, so their moment and levels are left out. Its PAW file is pslibrary's, regenerated with an added f projector that was set by agreement with VASP.", "The ground state's values with spin–orbit coupling are our DFT code's without it, plus the changes that VASP finds in r²SCAN, since our DFT code can't add it with our PAW files that hold 4f electrons in the core."], "caution": "Some of these results are doubtful; see the notes after them.", "values": {"sites": {"Tb": {"Vzz_1e21_V_per_m2": null}, "Cu": {"Vzz_1e21_V_per_m2": -0.04}, "Pb": {"Vzz_1e21_V_per_m2": 15.9, "asymmetry": 0.0}}}, "structure": {"cell": {"a": 4.58, "c": 7.401}, "sites": [["Tb", "2a", 0, 0, 0], ["Cu", "2b", "1/3", "2/3", 0.1707], ["Pb", "2b", "1/3", "2/3", 0.7696]], "relaxed_in": "r²SCAN", "starting_structure": "a calculated one from the Materials Project"}, "ground_state": {"method": "r²SCAN", "program": "our DFT code", "energy_above_hull_meV_per_atom": 27, "magnetic_order_without_4f_moments": "none"}, "notes_on_the_results": {"notes": ["In 10²¹ V/m², Vzz comes out as −2.78 (asymmetry 0.00) at Tb. That isn't given as a value, since the 4f electrons are frozen as a round shell, which leaves out their own gradient.", "By Löwdin's projections, Cu's d orbitals hold 9.73 electrons, and dxy + dx²−y² − (dxz + dyz)/2 − dz² is −0.04, with z along the axis of Vzz. These counts move charge from anions to cations, so they compare only between sites with like neighbours, and to about 0.03 electron. A positive imbalance makes Vzz more positive, but uneven p orbitals, which aren't counted, often outweigh it.", "At Pb, a coarser mesh of k-points may change the gradient by up to a quarter, or by 0.04 × 10²¹ V/m² where it is small.", "At Cu the asymmetry comes out as 0.00, with Vzz along c (towards a neighbouring Pb), and 63Cu's coupling and highest NQR line as 0.206 and 0.103 MHz. Only Vzz is given as a value, and it shows only that the gradient is near zero, since in a metal so small a one may be mostly the k-mesh's noise.", "The remaining notes are on the crystal's structure and ground state.", "The crystal lies 27 meV per atom above another structure of this formula, one built by analogy with a form of TbAuPb, in space group F-43m."]}, "run_times": {"this_property": ["Our DFT code, r²SCAN single point with electric field gradients, 2 runs (6 atoms): 36 s (1,764 k-points) and 81 s (3,564 k-points) on 4 vCPUs (AMD EPYC).", "Our DFT code, r²SCAN single point (6 atoms, 847 k-points): 34 s on 4 vCPUs (AMD EPYC).", "Together these used 10 vCPU-minutes."]}}